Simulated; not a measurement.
{"formula": "SrFeO3", "space_group": "C2/m", "property": "relaxed structure and formation energy", "method": {"name": "r²SCAN+U (U = 2.5 eV on Fe)", "program": "dft", "known_error": "On oxides and halides with a U in our tests, it missed measured formation enthalpies by 0.03 eV per atom and volumes by 1% on average. Its competing phases and elements may have used any of our builds. Put on one zero, their energies agreed within 0.13 meV per atom in nine of ten, but about one magnetic run in fifty ended in another state."}, "notes": ["A learned potential took the relaxation's first steps, and DFT finished it. No distortion of lower symmetry was looked for, except any that an order of spins or orbitals brings, so the crystal may be unstable against one.", "The hull is built from a list of measured and predicted phases of these elements, in the same method. Most of those were relaxed by a learned potential and then loosely by DFT, which in a few left the potential's cell as it was.", "The energies of the metals with a U, and of O₂, F₂ and Cl₂, each have a shift that is fitted to measured formation enthalpies.", "A label such as Sr1 counts that element's sites, in the structure's order.", "The formation energy is relative to fcc Sr (ferromagnetic in r²SCAN, unlike the real metal; the moments lower that metal by about 8 meV per Sr atom), Fe's fitted energy and O₂'s fitted energy.", "r²SCAN+U can choose the wrong magnetic order, or give one to a crystal that really has none."], "caution": "Some of these results are doubtful; see the notes after them.", "structure": {"cell": {"a": 9.487, "b": 5.478, "c": 13.625, "beta": 90.99}, "sites": [["Sr", "4i", 0.0029, 0, 0.2524], ["Sr", "4i", 0.3316, 0, 0.4097], ["Sr", "4i", 0.3387, 0, 0.0897], ["Fe", "2a", 0, 0, 0], ["Fe", "2c", 0, 0, 0.5], ["Fe", "4i", 0.3266, 0, 0.8454], ["Fe", "4i", 0.3374, 0, 0.6569], ["O", "4i", 0.1501, 0, 0.9075], ["O", "4i", 0.1819, 0, 0.5731], ["O", "4i", 0.4864, 0, 0.7518], ["O", "8j", 0.0734, 0.254, 0.4133], ["O", "8j", 0.0958, 0.2472, 0.0755], ["O", "8j", 0.2448, 0.2688, 0.2601]], "relaxed_in": "r²SCAN+U (U = 2.5 eV on Fe)", "before_relaxation": {"source": "a calculated one from the Alexandria database", "space_group": "C2/m", "cell": {"a": 9.618, "b": 5.547, "c": 13.867, "beta": 91.32}, "sites": [["Sr", "4i", 0.0041, 0, 0.2502], ["Sr", "4i", 0.3299, 0, 0.4091], ["Sr", "4i", 0.3387, 0, 0.0889], ["Fe", "2a", 0, 0, 0], ["Fe", "2c", 0, 0, 0.5], ["Fe", "4i", 0.3252, 0, 0.8444], ["Fe", "4i", 0.3388, 0, 0.6552], ["O", "4i", 0.1502, 0, 0.905], ["O", "4i", 0.1834, 0, 0.5668], ["O", "4i", 0.4864, 0, 0.7615], ["O", "8j", 0.0659, 0.25, 0.4107], ["O", "8j", 0.1, 0.2492, 0.0748], ["O", "8j", 0.2462, 0.2663, 0.2568]]}}, "values": {"formation_energy_eV_per_atom": -2.213, "energy_above_hull_meV_per_atom": 24, "band_gap_eV": 0.0, "states_at_fermi_level_per_eV_per_atom": 0.06, "unenhanced_sommerfeld_coefficient_mJ_per_K2_per_mol_of_atoms": 0.15, "density_g_per_cm3": 5.39, "volume_Å3_per_atom": 11.8, "magnetic_order": "ferrimagnetic", "kind_of_order_is_decided_in_this_method": true, "net_moment_μB_per_formula_unit": 0.33, "dimensions_of_bonding": 3, "is_polar": false, "nearest_neighbours_Å": {"Fe–O": 1.85, "Sr–O": 2.6}, "neighbours": {"Sr1 and Sr2": "12 O at 2.60 to 2.98 Å", "Sr3": "12 O at 2.68 to 3.04 Å [SrO₁₂ cuboctahedron]", "Fe1": "6 O at 1.92 Å [FeO₆ octahedron]", "Fe2 and Fe3": "6 O at 1.89 to 2.02 Å [FeO₆ octahedron, angles 77 to 95°]", "Fe4": "6 O at 1.85 to 1.90 Å [FeO₆ octahedron, angles 84 to 93°]", "O1, O2, O4 and O5": "2 Fe at 1.85 to 1.98 Å (165 to 175° apart) and 4 Sr at 2.60 to 3.04 Å", "O3 and O6": "2 Fe at 1.88 to 2.02 Å (82 to 83° apart) and 4 Sr at 2.64 to 2.90 Å"}, "shortest_distances_of_other_pairs_Å": {"Fe–Fe": 2.57, "Sr–Fe": 3.28, "Sr–Sr": 3.75}, "lowest_mixture_of_other_formulas": [{"formula": "Sr16Fe16O47", "space_group": "I4/mmm", "share_of_atoms": 0.988, "formation_energy_eV_per_atom": -2.255, "structure_is_from": "the Materials Project"}, {"formula": "O2", "share_of_atoms": 0.013}], "energy_above_that_mixture_meV_per_atom": 14}, "measured": ["Measured on SrFeO3 (Pm-3m): band gap 0.0 eV (film, ellipsometry).", "Measured on SrFeO3 (perovskite, Pm-3m): density 5.488 g/cm³ (from unit-cell volume).", "Measured on SrFeO3 (Pm-3m): saturation moment per atom 0.7 μB (in a saturating field, 4 K, pulsed-field magnetization along [111])."], "notes_on_the_results": {"notes": ["The states at the Fermi level are averaged over about 0.1 eV. Its bands overlap so little that this average may be what gives it most of them, so they and the Sommerfeld coefficient are only rough.", "Through its 12 O, Sr1 shares faces with 6 Sr and 8 Fe, and corners with 12 Sr. Through their 12 O, Sr2 and Sr3 each share faces with 7 Sr and 7 Fe, and corners with 9 Sr and 3 Fe. Through their 6 O, Fe1 and Fe2 each share faces with 8 Sr, and corners with 6 Fe (Fe–O–Fe 165 to 175°). Through their 6 O, Fe3 and Fe4 each share faces with 7 Sr and 1 Fe, and corners with 3 Sr and 3 Fe (Fe–O–Fe 165 to 175°).", "The crystal lies 24 meV per atom above another structure of this formula, one from the Materials Project in space group Pm-3m. That structure has a formation energy of −2.236 eV per atom and 11.4 Å³ per atom, and is listed with 5 atoms in its primitive cell. On its own mesh of k-points, that structure's gap is zero in r²SCAN+U (a full calculation may find another magnetic order, and a gap that differs by about 1 eV).", "Occupations of the d shells' natural orbitals, out of 1 for each spin, with U = 2.5 eV on Fe: Fe1, majority 1.00 × 3, 0.88, 0.87 and minority 0.29 × 2, 0.16, 0.15 × 2; Fe2, majority 1.00 × 3, 0.94 × 2 and minority 0.25 × 2, 0.14 × 3; Fe3, majority 1.00 × 3, 0.93, 0.92 and minority 0.29, 0.28, 0.14 × 3; Fe4, majority 1.00, 0.99 × 2, 0.73 × 2 and minority 0.40, 0.39, 0.22 × 2, 0.20.", "The electrons with a U may settle in several states, and this is the lowest that a search found in this cell.", "It has no gap, as the valence and conduction bands overlap, by at least 0.20 eV.", "The crystal comes out as a metal with its U, which suits insulators: a U favours moments, and an order of charges or orbitals that would open a gap can be missed."]}, "run_times": {"relaxation_and_ground_state": ["The learned potential PET-OMat, first guess at the structure, which DFT may not use (30 atoms): 8 s on 4 vCPUs (Intel Xeon).", "r²SCAN+U single point, 53 runs (spin-polarised): from 8 s (30 atoms, 30 k-points) to 93 s (30 atoms, 243 k-points) on 16 vCPUs, summing to 25 min.", "r²SCAN+U single point, 6 runs (30 atoms, 16 k-points, spin-polarised, light settings): 19 to 53 s each on 4 vCPUs, summing to 3.3 min.", "r²SCAN+U search for the lowest filling of the orbitals, 2 runs (30 atoms, 9 k-points, spin-polarised, light settings): 20 to 39 s each on 4 vCPUs (AMD EPYC).", "r²SCAN+U relaxation, 8 runs (spin-polarised): from 46 s (30 atoms, 120 k-points, 6 steps) to 2.2 min (60 atoms, 60 k-points, 12 steps) on 16 vCPUs, summing to 12 min.", "r²SCAN+U single point (30 atoms, 72 k-points, light settings): 3.6 min on 16 vCPUs (Intel Xeon).", "r²SCAN+U single point with band energies, 3 runs (30 atoms, 243 k-points, spin-polarised): from 34 s (bands at 24 k-points) to 65 s (bands at 164 k-points) on 16 vCPUs (AMD EPYC), summing to 2.2 min.", "Together these used 12 vCPU-hours."]}}